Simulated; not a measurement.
{"reaction": "[Ti(OH)₄(H₂O)₂] + C₆H₁₅NO₃ ⇌ [Ti(C₆H₁₃NO₃)(OH)₂] + 4 H₂O", "what": "Exchange of hydroxide, oxide or water for C₆H₁₅NO₃, to give Ti(IV) with 1 × triethanolamine, at a net charge of 0", "ligand": {"name": "triethanolamine", "as_a_neutral_molecule": "C₆H₁₅NO₃", "SMILES_without_its_movable_protons,_and_with_its_donors_numbered": "[N:1](CC[O-:2])(CC[O-:3])CC[O-:4]"}, "about": "An equilibrium in water at 25 °C and infinite dilution, of the sort that decides what wet etches, cleans and polishes dissolve and keep in solution. A complex here has one central atom, and is given in its lowest form found, with whatever number of bound waters that has. Ions and ligands are crossed to fill series, so many of these species would really precipitate, polymerise or react further, or form too slowly to be seen, and none of that is considered.", "series": ["Exchange of hydroxide, oxide or water for C₆H₁₅NO₃, to give M(IV) with 1 × triethanolamine, at a net charge of 0", "Exchange of hydroxide, oxide or water for L, with a charge of 0, to give Ti(IV) with 1 × L, at a net charge of 0", "Exchange of hydroxide, oxide or water for C₆H₁₅NO₃, to give Ti(IV) with n × triethanolamine, at a net charge of 0", "Exchange of hydroxide, oxide or water for C₆H₁₅NO₃, to give Ti(IV) with 1 × triethanolamine, at a net charge of q"], "method": {"solvent": "There are two models of the water, both inside a continuum. The fuller one gives each solute 12 explicit outer waters, beyond any that are bound to its centre. The other has no outer waters. The continuum has no hydrogen bonds, and hydrates small or highly charged ions too weakly, so without outer waters a reaction that neutralises charge is often too favourable by many powers of ten.", "structures": "The learned potential OrbMol-v2, with a cheap continuum and corrections from DFT, searched the number of bound waters, the donors, the protons' places, the shape and the conformation. The lowest forms were then relaxed in B3LYP-D4 by PySCF, in C-PCM water with SMD's radii, with def2-SVP on H to F, def2-TZVP on heavier atoms (less the main groups' f functions), and diffuse functions on N, chalcogens and halogens. They were ranked by their free energy in ωB97M-V, the main method, less 8 kJ/mol for each bound water, which is our estimate of its gain from outer waters. The lowest was given outer waters, as were any close second and any likely form with one or two more bound waters, which may last only among outer ones. The lowest of those was then taken, by that method and the potential's vibrations, or by DFT's own where those were in doubt. It's used in every method. The model with no outer waters uses the form from which that cluster was begun, which needn't be its own lowest. Except under its clusters, a species is described below as it is with no outer waters.", "outer_waters": "The learned potential searched about 250 arrangements of the outer waters on that form, and B3LYP-D4 relaxed the whole of the likeliest cluster in which the solute keeps its protons and ligands. Its vibrations are from one-sided differences of DFT's forces, less the potential's estimate of their anharmonic error. A solute X has the chemical potential of X(H₂O)₁₂, less that of (H₂O)₁₂ at a twelfth of the liquid's concentration. One minimum so stands for the liquid's many arrangements. Bound waters may come off as it relaxes, which leaves more than 12 outer ones, and those further ones are subtracted at water's own chemical potential. The solute's conformation isn't searched again among the waters, so it may keep an inner hydrogen bond that they would really open. A free ligand, or an ion with only water's ligands, usually has the mean of two or three independent searches. Any CCSD(T) value with outer waters is ωB97M-V's, plus what CCSD(T) changes in the reaction without them, in which each proton is for this counted as H₃O⁺ less H₂O. There is none if a species has another form among the waters.", "free_energies": "All methods share the terms for nuclear motion: a rigid rotor with B3LYP-D4's unscaled harmonic vibrations, from differences of its forces, with Grimme's free-rotor entropy for modes under about 100 cm⁻¹. Small imaginary wavenumbers, which waters' nearly free turns often give, count as real. The terms include the spin's multiplicity and the symmetry number, which for a complex and its clusters is that of its donors on the nearest ideal polyhedron, halved if it's chiral and its ligand isn't. A linear complex has the whole molecule's, if that is larger. Other forms, conformers and orbital degeneracy aren't counted. Solutes are at 1 mol/L, and water is the pure liquid.", "stand_ins": "So it searched again, with a closed-shell element standing in for the centre, for the outer waters of [Ti(OH)₄(H₂O)₂], and for the outer waters of [Ti(C₆H₁₃NO₃)(OH)₂]. DFT relaxed both results with the real element, and the second was taken if it was clearly lower or a new form.", "energies": "Final energies are single points by PySCF, in the def2-TZVPD basis with density fitting, in SMD's continuum of water at 25 °C, with SMD18's radii for Br and I and at least 2 Å for each metal. Elements past Kr have def2's scalar-relativistic core potentials, and there is no other relativity, no spin–orbit coupling and no counterpoise correction. The second continuum is C-PCM, with 1.2 times the van der Waals radii (1.32 Å for H, and at least 2.4 Å for metals) and no surface tensions. The values in a vacuum are on the same structures. There most ions with two or more negative charges don't bind their last electrons, which only the basis holds in. CCSD(T) is a composite estimate of its basis limit in a vacuum, with ωB97M-V's solvation energy added: Hartree–Fock in quadruple zeta, MP2's correlation extrapolated from triple and quadruple zeta (both by PySCF), and Psi4's DLPNO-CCSD(T) less its local MP2 in triple zeta, with its normal cut-offs, but for a tight one on pairs and looser ones on triples. The bases are jun-cc-pV(n+d)Z for H, B to F and Al to Cl, cc-pwCVnZ for the d block, and aug-cc-pwCVnZ less its highest diffuse shell for the heavier p block, with core potentials from Cu on. The d block's outer cores and the heavier p block's d shells are correlated, and other cores are frozen. On 14 small reactions of ours, the local approximation was 0.014 eV (0.6% of their mean size) from canonical CCSD(T) on average, and at most 0.04 eV (3%), and bound every complex a little too weakly. The local approximation can err more for a metal's oxo ions than for other species. On seven such reactions it was within 0.04 eV of canonical CCSD(T) for four, and off by 1.0, 2.2 and 2.3 powers of ten for the rest, the last being for HMnO₄'s pKa with no outer waters, which it puts at −2.0 against the canonical −4.3 (about 50% off).", "water": "With outer waters, a water molecule's chemical potential is the step from (H₂O)₁₂ to (H₂O)₁₃, by the means of about 16 searches of each. Without them, it's that of one molecule in the continuum, at 55.34 mol/L.", "properties": "Charges, spins and Wiberg's bond orders are of ωB97M-V's orbitals in SMD, in intrinsic atomic orbitals that are built on the free atoms' Hartree–Fock orbitals. The frontier levels are that calculation's too, where the lowest empty one is often a diffuse state, and the dipole is about the centre of mass.", "tests": "Of 464 species that were searched again with twice the starts, 13 came out over 14 kJ/mol lower with outer waters, which is 2.5 powers of ten in a constant, and 13 as much higher. The largest fall was 25 kJ/mol. Of 925 searches of outer waters on ions that had several, 1 ended over 25 kJ/mol above their middle one, or the lower of two. Such a stray is left out, but wouldn't be noticed in a complex with a ligand, which nearly always has only one. In 189 reactions with no outer waters, ωB97M-V/def2-QZVPPD was 2.9 kJ/mol from the main method on average (4.2% of their free energies' mean size). In 189 reactions with no outer waters, ωB97M-V by Psi4 was 0.9 kJ/mol from the main method on average (1.3% of their free energies' mean size).", "runs": "The runs below include those on rival forms, whose warnings needn't apply to the forms that are used."}, "results": [{"model": "with 12 outer waters", "equation": "[Ti(OH)₄(H₂O)₂] + C₆H₁₅NO₃ ⇌ [Ti(C₆H₁₃NO₃)(OH)₂] + 4 H₂O", "known_error": "We found too few measured constants of this sort to check it. As a rough guide, this is the check of our binding constants. Against 553 binding constants that were measured, or follow from measured constants, ωB97M-V's values with 12 outer waters were 2.5 powers of ten off on average (50% of their mean size), with a mean error of +1.8.", "scatter": "Independent searches of one solute's outer waters scatter by about 6 kJ/mol, which here is a standard deviation of about 1.4 in the value.", "log₁₀ K of exchange": {"ωB97M-V": 11.4, "PBE0-D3(BJ)": 13.7, "r²SCAN-D4": 11.8, "CCSD(T)": 14.5}, "agreement": "The 4 methods agree in sign, and span 3.1, or 27% of ωB97M-V's value. They share the structures and the model of the water, whose errors aren't in that spread."}, {"model": "with no outer waters", "equation": "[Ti(OH)₄(H₂O)₂] + C₆H₁₅NO₃ ⇌ [Ti(C₆H₁₃NO₃)(OH)₂] + 4 H₂O", "known_error": "We found too few measured constants of this sort to check it. As a rough guide, this is the check of our binding constants. Against 553 binding constants that were measured, or follow from measured constants, ωB97M-V's values with no outer waters were 9.3 powers of ten off on average (185% of their mean size), with a mean error of +9.3.", "log₁₀ K of exchange": {"ωB97M-V": 14.2, "PBE0-D3(BJ)": 15.2, "r²SCAN-D4": 14.0, "LC-ωPBE-D3(BJ)": 16.7, "CCSD(T)": 17.2}, "agreement": "The 5 methods agree in sign, and span 3.2, or 23% of ωB97M-V's value. They share the structures and the model of the water, whose errors aren't in that spread.", "in_another_continuum": {"ωB97M-V in C-PCM": 13.5}}], "free_energy's_parts_kJ_per_mol": {"ωB97M-V energy in a vacuum": 1.1, "ωB97M-V SMD solvation": -30.0, "B3LYP-D4 nuclear motion, with spin and symmetry": -51.9, "total with no outer waters": -80.8, "ωB97M-V change to the model with outer waters": 15.5, "total with 12 outer waters": -65.3}, "species": [{"species": "[Ti(OH)₄(H₂O)₂]", "spin": "singlet", "coordination_number": 6, "shape": "distorted octahedral", "opposite_each_other": ["H₂O and OH", "H₂O and OH", "OH and OH"], "bonds_to_the_centre": [{"donor": "OH", "B3LYP-D4_lengths_Å": [1.843, 1.851, 1.873, 1.9], "ωB97M-V_bond_orders": [0.96, 0.92, 0.86, 0.77]}, {"donor": "H₂O", "B3LYP-D4_lengths_Å": [2.32, 2.424], "ωB97M-V_bond_orders": [0.22, 0.17]}], "ωB97M-V_charges_e": {"Ti": 1.49, "OH, on average": -0.43, "H₂O, on average": 0.12}, "most_positive_proton": {"on": "O", "ωB97M-V_charge_e": 0.427, "B3LYP-D4_bond_length_Å": 0.97}, "ωB97M-V_levels_eV": {"highest filled": -10.737, "lowest empty": 0.595}, "ωB97M-V_dipole_D": 10.85, "ωB97M-V_SMD_solvation_energy_kJ_per_mol": -156.3, "CCSD_T1_diagnostic": 0.0224, "B3LYP-D4_zero_point_energy_kJ_per_mol": 260.5, "symmetry_number": 2, "searched": {"relaxations by the learned potential": 264, "constitutions ranked by DFT": 17, "forms that DFT began to relax": 7}, "other_forms": [{"form": "[Ti(OH)₄]", "spin": "singlet", "shape": "tetrahedral", "donors": {"OH": 4}, "free_energy_above_it_with_no_outer_waters_kJ_per_mol": {"ωB97M-V": -23.2, "PBE0-D3(BJ)": -31.7, "r²SCAN-D4": -17.3, "LC-ωPBE-D3(BJ)": -33.4}}, {"form": "[Ti(OH)₄(H₂O)]", "spin": "singlet", "shape": "trigonal bipyramidal", "donors": {"OH": 4, "H₂O": 1}, "free_energy_above_it_with_no_outer_waters_kJ_per_mol": {"ωB97M-V": -15.1, "PBE0-D3(BJ)": -18.9, "r²SCAN-D4": -11.7, "LC-ωPBE-D3(BJ)": -19.8}}], "forms_compared_with_outer_waters": {"about": "Each is from its own search, and as DFT left it. Their free energies are by ωB97M-V and the learned potential's vibrations, and are unsure by about 10 kJ/mol. ", "forms": [{"form": "[Ti(OH)₄(H₂O)₂]", "spin": "singlet", "shape": "octahedral", "donors": {"OH": 4, "H₂O": 2}, "free_energy_kJ_per_mol": 0}, {"form": "[Ti(OH)₄(H₂O)]", "spin": "singlet", "shape": "trigonal bipyramidal", "donors": {"OH": 4, "H₂O": 1}, "free_energy_kJ_per_mol": 0}, {"form": "[Ti(OH)₄]", "spin": "singlet", "shape": "tetrahedral", "donors": {"OH": 4}, "free_energy_kJ_per_mol": 4}]}, "its_clusters_with_outer_waters": [{"hydrogen_bonds_given_to_the_outer_waters": 8, "hydrogen_bonds_taken_from_them": 6, "ωB97M-V_charge_on_them_e": 0.03, "B3LYP-D4_bonds_to_the_centre_Å": {"OH": [1.845, 1.846, 1.859, 1.969], "H₂O": [2.232, 2.536]}, "ωB97M-V_chemical_potential_less_that_with_no_outer_waters_kJ_per_mol": 7.1}, {"hydrogen_bonds_given_to_the_outer_waters": 6, "hydrogen_bonds_taken_from_them": 6, "ωB97M-V_charge_on_them_e": 0.01, "B3LYP-D4_bonds_to_the_centre_Å": {"OH": [1.823, 1.834, 1.872, 1.958], "H₂O": [2.372, 2.415]}, "ωB97M-V_chemical_potential_less_that_with_no_outer_waters_kJ_per_mol": -1.8}]}, {"species": "C₆H₁₅NO₃", "spin": "singlet", "the_ligands'_movable_protons_are_on": {"alcohol O": 3}, "most_positive_proton": {"on": "O", "ωB97M-V_charge_e": 0.411, "B3LYP-D4_bond_length_Å": 0.968}, "ωB97M-V_most_negative_donor's_charge_e": -0.67, "ωB97M-V_levels_eV": {"highest filled": -8.46, "lowest empty": 1.077}, "ωB97M-V_dipole_D": 6.07, "ωB97M-V_SMD_solvation_energy_kJ_per_mol": -57.6, "CCSD_T1_diagnostic": 0.0104, "B3LYP-D4_zero_point_energy_kJ_per_mol": 579.6, "symmetry_number": 1, "searched": {"relaxations by the learned potential": 220, "constitutions ranked by DFT": 2, "forms that DFT began to relax": 4}, "its_clusters_with_outer_waters": [{"hydrogen_bonds_given_to_the_outer_waters": 1, "hydrogen_bonds_taken_from_them": 5, "ωB97M-V_charge_on_them_e": -0.24, "ωB97M-V_chemical_potential_less_that_with_no_outer_waters_kJ_per_mol": 10.8}, {"hydrogen_bonds_given_to_the_outer_waters": 1, "hydrogen_bonds_taken_from_them": 5, "ωB97M-V_charge_on_them_e": -0.21, "ωB97M-V_chemical_potential_less_that_with_no_outer_waters_kJ_per_mol": 9.1}, {"hydrogen_bonds_given_to_the_outer_waters": 1, "hydrogen_bonds_taken_from_them": 5, "ωB97M-V_charge_on_them_e": -0.22, "ωB97M-V_chemical_potential_less_that_with_no_outer_waters_kJ_per_mol": 4.8}]}, {"species": "[Ti(C₆H₁₃NO₃)(OH)₂]", "spin": "singlet", "coordination_number": 6, "shape": "distorted octahedral", "opposite_each_other": ["OH and alcohol OH of C₆H₁₃NO₃", "OH and amine N of C₆H₁₃NO₃", "alcohol O of C₆H₁₃NO₃ and alcohol O of C₆H₁₃NO₃"], "bonds_to_the_centre": [{"donor": "alcohol O of C₆H₁₃NO₃", "B3LYP-D4_lengths_Å": [1.881, 1.882], "ωB97M-V_bond_orders": [0.83, 0.82]}, {"donor": "alcohol OH of C₆H₁₃NO₃", "B3LYP-D4_lengths_Å": [2.303], "ωB97M-V_bond_orders": [0.21]}, {"donor": "amine N of C₆H₁₃NO₃", "B3LYP-D4_lengths_Å": [2.327], "ωB97M-V_bond_orders": [0.3]}, {"donor": "OH", "B3LYP-D4_lengths_Å": [1.87, 1.878], "ωB97M-V_bond_orders": [0.88, 0.87]}], "ωB97M-V_charges_e": {"Ti": 1.41, "C₆H₁₃NO₃": -0.54, "OH, on average": -0.44}, "the_ligands'_movable_protons_are_on": {"alcohol O, bound to the centre": 1}, "most_positive_proton": {"on": "O", "ωB97M-V_charge_e": 0.416, "B3LYP-D4_bond_length_Å": 0.971}, "ωB97M-V_levels_eV": {"highest filled": -9.681, "lowest empty": 0.747}, "ωB97M-V_dipole_D": 13.34, "ωB97M-V_SMD_solvation_energy_kJ_per_mol": -120.8, "CCSD_T1_diagnostic": 0.02, "B3LYP-D4_zero_point_energy_kJ_per_mol": 597.3, "symmetry_number": 1, "searched": {"relaxations by the learned potential": 528, "constitutions ranked by DFT": 47, "forms that DFT began to relax": 9}, "other_forms": [{"form": "[Ti(C₆H₁₂NO₃)(OH)]", "spin": "singlet", "shape": "trigonal bipyramidal", "donors": {"amine N of C₆H₁₂NO₃": 1, "alcohol O of C₆H₁₂NO₃": 3, "OH": 1}, "free_energy_above_it_with_no_outer_waters_kJ_per_mol": {"ωB97M-V": -15.5, "PBE0-D3(BJ)": -22.1, "r²SCAN-D4": -16.9, "LC-ωPBE-D3(BJ)": -19.8}}, {"form": "[Ti(C₆H₁₂NO₃)(OH)(H₂O)]", "spin": "singlet", "shape": "octahedral", "donors": {"amine N of C₆H₁₂NO₃": 1, "alcohol O of C₆H₁₂NO₃": 3, "OH": 1, "H₂O": 1}, "free_energy_above_it_with_no_outer_waters_kJ_per_mol": {"ωB97M-V": 2.8, "PBE0-D3(BJ)": 1.9, "r²SCAN-D4": 2.0, "LC-ωPBE-D3(BJ)": 3.3}}], "B3LYP-D4_harmonic_wavenumbers_cm⁻¹": "76 104 123 167 192 196 205 215 236 241 255 283 290 295 318 358 396 423 454 497 506 520 541 567 571 616 630 638 644 760 876 876 907 937 943 1021 1036 1049 1070 1082 1094 1107 1132 1172 1221 1246 1255 1260 1278 1318 1352 1358 1366 1378 1386 1400 1411 1448 1455 1464 1466 1477 1485 3002 3011 3034 3039 3049 3052 3052 3086 3118 3124 3127 3167 3753 3793 3806", "B3LYP-D4_atoms_Å": "Ti 0.000 0.000 0.000; N -0.518 2.265 -0.133; C 0.744 2.910 0.287; C 1.904 2.207 -0.420; O 1.617 0.828 -0.487; C -1.616 2.406 0.851; C -2.583 1.243 0.640; O -1.833 0.070 0.420; C -0.955 2.669 -1.496; C -0.433 1.736 -2.578; O -0.638 0.370 -2.181; H 0.838 2.768 1.371; H 0.734 3.994 0.077; H 2.839 2.382 0.142; H 2.059 2.611 -1.436; H -2.122 3.384 0.764; H -1.172 2.336 1.854; H -3.231 1.133 1.528; H -3.247 1.428 -0.225; H -0.641 3.704 -1.706; H -2.052 2.647 -1.523; H 0.644 1.844 -2.745; H -0.951 1.934 -3.528; O 0.546 -0.188 1.787; O 0.202 -1.757 -0.609; H -1.576 0.137 -2.282; H -0.148 -0.459 2.407; H 0.059 -1.979 -1.541", "forms_compared_with_outer_waters": {"about": "Each is from its own search, and as DFT left it. Their free energies are by ωB97M-V and the learned potential's vibrations, and are unsure by about 10 kJ/mol. ", "forms": [{"form": "[Ti(C₆H₁₃NO₃)(OH)₂]", "spin": "singlet", "shape": "octahedral", "donors": {"amine N of C₆H₁₃NO₃": 1, "alcohol O of C₆H₁₃NO₃": 2, "alcohol OH of C₆H₁₃NO₃": 1, "OH": 2}, "the_ligands'_movable_protons_are_on": {"alcohol O, bound to the centre": 1}, "free_energy_kJ_per_mol": 0}, {"form": "[Ti(C₆H₁₂NO₃)(OH)]", "spin": "singlet", "shape": "trigonal bipyramidal", "donors": {"amine N of C₆H₁₂NO₃": 1, "alcohol O of C₆H₁₂NO₃": 3, "OH": 1}, "free_energy_kJ_per_mol": 2}]}, "its_clusters_with_outer_waters": [{"hydrogen_bonds_given_to_the_outer_waters": 3, "hydrogen_bonds_taken_from_them": 5, "ωB97M-V_charge_on_them_e": -0.13, "B3LYP-D4_bonds_to_the_centre_Å": {"alcohol O of C₆H₁₃NO₃": [1.896, 1.932], "amine N of C₆H₁₃NO₃": [2.301], "alcohol OH of C₆H₁₃NO₃": [2.339], "OH": [1.837, 1.848]}, "ωB97M-V_chemical_potential_less_that_with_no_outer_waters_kJ_per_mol": -9.7}], "the_first_cluster's_B3LYP-D4_atoms_Å": "Ti 0.000 0.000 0.000; N -0.590 2.224 -0.035; C 0.601 2.891 0.540; C 1.858 2.288 -0.087; O 1.645 0.902 -0.274; C -1.772 2.262 0.858; C -2.706 1.123 0.454; O -1.927 -0.018 0.138; C -0.938 2.713 -1.396; C -0.239 1.937 -2.501; O -0.346 0.526 -2.252; H 0.598 2.686 1.618; H 0.558 3.984 0.395; H 2.720 2.457 0.581; H 2.098 2.763 -1.054; H -2.283 3.239 0.817; H -1.416 2.102 1.884; H -3.398 0.899 1.284; H -3.322 1.398 -0.421; H -0.701 3.787 -1.484; H -2.020 2.604 -1.531; H 0.832 2.160 -2.558; H -0.692 2.182 -3.472; O 0.296 -0.234 1.798; O 0.258 -1.708 -0.657; H -1.234 0.188 -2.513; H -0.376 -0.656 2.387; H -0.097 -2.070 -1.507; O -0.913 -2.949 -2.791; H -0.289 -3.037 -3.552; H -1.072 -3.852 -2.432; O 1.757 -0.549 -3.788; H 0.969 -0.240 -3.291; H 2.469 -0.559 -3.105; O -4.632 -2.657 -1.032; H -4.129 -2.082 -1.645; H -4.140 -2.554 -0.181; O -3.026 -2.242 1.195; H -2.639 -1.420 0.795; H -2.320 -2.913 1.040; O -4.206 -5.270 -1.648; H -4.542 -5.434 -2.542; H -4.397 -4.310 -1.470; O -1.508 -5.318 -1.500; H -1.157 -6.187 -1.745; H -2.498 -5.385 -1.576; O -1.497 -1.520 3.483; H -0.990 -2.360 3.568; H -2.183 -1.739 2.816; O -0.800 -3.828 0.720; H -0.346 -3.066 0.280; H -1.001 -4.460 -0.007; O -2.720 -0.930 -2.347; H -2.527 -0.698 -1.408; H -2.129 -1.696 -2.542; O 1.002 -2.962 -4.740; H 0.703 -2.828 -5.652; H 1.339 -2.074 -4.442; O 3.556 -0.355 -1.690; H 3.741 -1.199 -1.251; H 2.878 0.091 -1.116; O -0.145 -3.970 3.365; H 0.817 -3.905 3.461; H -0.304 -4.021 2.390"}], "run_times": ["a search by a learned potential (OrbMol-v2, with a cheap continuum), with single points by B3LYP-D4 in C-PCM water in PySCF, 2 runs (3 to 18 atoms): 18 to 147 s each on 8 vCPUs (AMD EPYC).", "relaxation of the likeliest forms by B3LYP-D4 in C-PCM water, in PySCF, 3 runs (15 to 25 atoms): 50 to 254 s each on 8 vCPUs (AMD EPYC, Intel Xeon).", "a search by a learned potential (OrbMol-v2, with a cheap continuum), with single points and forces by B3LYP-D4 in C-PCM water in PySCF (18 atoms): 146 s on 8 vCPUs (Intel Xeon).", "relaxation of the likeliest forms by B3LYP-D4 in C-PCM water, in PySCF (3 atoms): 17 s on 4 vCPUs (AMD EPYC).", "vibrations by B3LYP-D4 in C-PCM water, in PySCF, 3 runs (3 to 12 atoms): 5 to 366 s each on 4 vCPUs (AMD EPYC).", "def2-TZVPD single points in PySCF, in four functionals in SMD water, and in ωB97M-V also in C-PCM and a vacuum, 11 runs (3 to 25 atoms): 11 to 1,357 s each on 4 vCPUs (AMD EPYC, Intel Xeon).", "vibrations by B3LYP-D4 in C-PCM water, in PySCF, 5 runs (15 to 28 atoms): 216 to 1,341 s each on 16 vCPUs (AMD EPYC).", "a search for forms with more bound waters by a learned potential (OrbMol-v2, with a cheap continuum), with single points by B3LYP-D4 in C-PCM water in PySCF, 2 runs (18 to 31 atoms): 66 to 92 s each on 8 vCPUs (AMD EPYC, Intel Xeon).", "a search of outer waters by a learned potential (OrbMol-v2, with a cheap continuum), 13 runs (45 to 64 atoms): 400 to 1,669 s each on 32 vCPUs (AMD EPYC, Intel Xeon).", "relaxation with outer waters by B3LYP-D4 in C-PCM water, in PySCF, 21 runs (45 to 61 atoms): 397 to 1,968 s each on 16 vCPUs (AMD EPYC, Intel Xeon).", "a search of outer waters by a learned potential (OrbMol-v2, with a cheap continuum), with a closed-shell stand-in for the centre, 10 runs (45 to 64 atoms): 612 to 1,853 s each on 32 vCPUs (AMD EPYC, Intel Xeon).", "def2-TZVPD single points in PySCF, in three functionals in SMD water, 8 runs (45 to 51 atoms): 791 to 1,201 s each on 16 vCPUs (AMD EPYC).", "vibrations with outer waters by B3LYP-D4 in C-PCM water, in PySCF, 16 runs (51 to 64 atoms): 1,324 to 4,421 s each on 32 vCPUs (AMD EPYC, Intel Xeon).", "a search by a learned potential (OrbMol-v2, with a cheap continuum), with single points by B3LYP-D4 in C-PCM water in PySCF, 2 runs (25 to 37 atoms): 174 to 411 s each on 16 vCPUs (AMD EPYC, Intel Xeon).", "def2-TZVPD single points in PySCF, in three functionals in SMD water, 5 runs (61 to 64 atoms): 753 to 1,382 s each on 32 vCPUs (AMD EPYC, Intel Xeon).", "relaxation of the likeliest forms by B3LYP-D4 in C-PCM water, in PySCF (31 atoms): 819 s on 16 vCPUs (AMD EPYC).", "a search by a learned potential (OrbMol-v2, with a cheap continuum), with single points and forces by B3LYP-D4 in C-PCM water in PySCF (40 atoms): 1,388 s on 16 vCPUs (AMD EPYC).", "def2-TZVPD single points in PySCF, in four functionals in SMD water, and in ωB97M-V also in C-PCM and a vacuum, 2 runs (28 atoms): 683 to 1,068 s each on 8 vCPUs (AMD EPYC, Intel Xeon).", "relaxation with outer waters by B3LYP-D4 in C-PCM water, in PySCF, 2 runs (64 atoms): 781 to 823 s each on 32 vCPUs (AMD EPYC)."]}